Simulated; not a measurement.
{"formula": "PbThI6", "space_group": "P-31c", "property": "Bader charges", "method": {"name": "r²SCAN+rVV10, with Bader's analysis of the density", "program": "our DFT code", "known_error": "In our tests on over 100 crystals, our DFT code's and VASP's mean charges of an element differed by 0.01 e in the median, and by about 0.3 e at most, in perchlorates, where our DFT code's match a calculation with all the electrons."}, "notes": ["A Bader charge is not an oxidation state: in a salt it's usually smaller, and in an alloy it also counts how the atoms share the space.", "Our own script averages the atoms' charges, and gives any maximum of the density on a bond between two like atoms of a non-metal or metalloid to those atoms.", "The values leave out spin–orbit coupling.", "The remaining notes are on the crystal's structure and ground state.", "A real form can lie above another if it is made at high pressure or temperature. DFT can also misrank two forms, as r²SCAN puts rutile above anatase, and hcp Co above bcc.", "Without spin–orbit coupling, the gap in r²SCAN+rVV10 of a halide of Tl or Pb is typically about 10% too narrow.", "With spin–orbit coupling a gap in r²SCAN+rVV10 is usually too narrow, so it needn't be nearer the real one than the gap without."], "caution": "The crystal's structure or ground state is in some doubt; see the notes after the results.", "structure": {"cell": {"a": 7.624, "c": 14.1}, "sites": [["Pb", "2b", 0, 0, 0], ["Th", "2c", "1/3", "2/3", 0.25], ["I", "12i", -0.0087, 0.3456, 0.1267]], "relaxed_in": "r²SCAN+rVV10", "starting_structure": "a calculated one from the Materials Project"}, "values": {"mean_charges_e": {"Pb": 1.04, "Th": 2.24, "I": -0.55}, "mean_basin_volumes_Å3": {"Pb": 26.9, "Th": 23.1, "I": 50.4}}, "ground_state": {"method": "r²SCAN+rVV10", "program": "our DFT code", "energy_above_hull_meV_per_atom": 49, "magnetic_order": "none"}, "notes_on_the_results": {"notes": ["The remaining notes are on the crystal's structure and ground state.", "The crystal lies 49 meV per atom above another structure of this formula, one from our own calculations in space group P2_1/m."]}, "run_times": {"this_property": ["Our DFT code, r²SCAN+rVV10 single point with Bader charges (16 atoms, 75 k-points): 19 s on 16 vCPUs (AMD EPYC)."]}}